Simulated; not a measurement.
{"formula": "Ni3Pd4Cu", "space_group": "C2/m", "property": "Bader charges", "method": {"name": "r²SCAN, with Bader's analysis of the density", "program": "our DFT code", "known_error": "In our tests on over 100 crystals, our DFT code's and VASP's mean charges of an element differed by 0.01 e in the median, and by about 0.3 e at most, in perchlorates, where our DFT code's match a calculation with all the electrons."}, "notes": ["A Bader charge is not an oxidation state: in a salt it's usually smaller, and in an alloy it also counts how the atoms share the space.", "Our own script averages the atoms' charges, and gives any maximum of the density on a bond between two like atoms of a non-metal or metalloid to those atoms.", "Electrons between the atoms, as in an electride, count as an atom's unless the density has a maximum there.", "The remaining notes are on the crystal's structure and ground state.", "r²SCAN can give a metal moments that are too large, or that the real one lacks, and can choose the wrong order."], "values": {"mean_charges_e": {"Ni": 0.3, "Pd": -0.28, "Cu": 0.23}, "mean_basin_volumes_Å3": {"Ni": 10.9, "Pd": 15.2, "Cu": 10.9}}, "structure": {"cell": {"a": 8.022, "b": 3.849, "c": 7.71, "beta": 118.48}, "sites": [["Ni", "2a", 0, 0, 0], ["Ni", "4i", 0.4995, 0, 0.7526], ["Pd", "4i", 0.2481, 0, 0.875], ["Pd", "4i", 0.2509, 0, 0.3745], ["Cu", "2c", 0, 0, 0.5]], "relaxed_in": "r²SCAN", "starting_structure": "a calculated one from the Alexandria database"}, "ground_state": {"method": "r²SCAN", "program": "our DFT code", "energy_above_hull_meV_per_atom": 43, "magnetic_order": "ferromagnetic"}, "run_times": {"this_property": ["Our DFT code, r²SCAN single point with Bader charges (8 atoms, 882 k-points, spin-polarised): 9.4 min on 16 vCPUs (AMD EPYC)."]}}